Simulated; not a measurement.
{"formula": "Fr2RbYbF6", "space_group": "Fm-3m", "property": "relaxed structure and formation energy", "method": {"name": "r²SCAN", "program": "our DFT code", "known_error": "On oxides and halides in our tests, it missed measured formation enthalpies by 0.07 eV per atom and volumes by 1% on average."}, "notes": ["A learned potential took the relaxation's first steps, and DFT finished it. No distortion of lower symmetry was looked for, except any that an order of spins or orbitals brings, so the crystal may be unstable against one.", "The values with spin–orbit coupling rest on a further run, with no atom moved and the spins started along c. All the others leave it out. In our tests on six compounds, our DFT code and VASP differed by 0.01 eV per atom on average in the coupling's effect on the formation energy.", "The hull is built from a list of measured and predicted phases of these elements, in the same method. Most of those were relaxed by a learned potential and then loosely by DFT, which in a few left the potential's cell as it was.", "The formation energy is relative to bcc Fr (a calculated form, as the solid has never been made), bcc Rb, fcc Yb and F₂ molecules.", "Our list of phases has no other structure of this formula, so none was compared.", "Nearly all the compounds of Fr from which the hull is built are copies of like elements' compounds, so a missing competing phase is likelier than usual.", "r²SCAN binds trivalent Yb too weakly, by about 0.6 eV for each Yb atom beyond its usual error, and divalent YbCl₂ by 0.4, in our tests against measurement. It also puts Yb's filled 4f levels too high, which narrows the gap of a compound of divalent Yb or closes it.", "Francium has no stable isotope, so this crystal is radioactive.", "Beside the open 4f shell of trivalent Ce, Eu or Yb, the gap in r²SCAN usually opens at the 4f levels, and was 4 to 8 times too narrow in our tests on five oxides.", "With spin–orbit coupling a gap in r²SCAN is usually too narrow, so it needn't be nearer the real one than the gap without.", "r²SCAN can choose the wrong magnetic order, or give one to a crystal that really has none."], "caution": "Some of these results are doubtful; see the notes after them.", "structure": {"cell": {"a": 9.647}, "sites": [["Fr", "8c", 0.25, 0.25, 0.25], ["Rb", "4a", 0, 0, 0], ["Yb", "4b", 0.5, 0.5, 0.5], ["F", "24e", 0.2784, 0, 0]], "relaxed_in": "r²SCAN", "before_relaxation": {"source": "a guess, made by putting other elements into another crystal's structure, with its cell estimated from like compounds, by learned potentials and a fit to DFT's volumes", "space_group": "Fm-3m", "cell": {"a": 9.708}, "sites": [["Fr", "8c", 0.25, 0.25, 0.25], ["Rb", "4a", 0, 0, 0], ["Yb", "4b", 0.5, 0.5, 0.5], ["F", "24e", 0.2767, 0, 0]]}}, "values": {"formation_energy_eV_per_atom": -3.428, "energy_above_hull_meV_per_atom": 0, "band_gap_eV": 1.22, "gap_is_direct": false, "least_direct_gap_eV": 1.23, "density_g_per_cm3": 6.06, "volume_Å3_per_atom": 22.45, "magnetic_order": "ferromagnetic", "kind_of_order_is_decided_in_this_method": false, "net_moment_μB_per_formula_unit": 1.0, "formation_energy_with_spin_orbit_eV_per_atom": -3.44, "band_gap_with_spin_orbit_eV": 0.9, "dimensions_of_bonding": 3, "is_polar": false, "nearest_neighbours_Å": {"Yb–F": 2.14, "Rb–F": 2.69, "Fr–F": 3.42}, "neighbours": {"Fr": "12 F at 3.42 Å [FrF₁₂ cuboctahedron]", "Rb": "6 F at 2.69 Å [RbF₆ octahedron]", "Yb": "6 F at 2.14 Å [YbF₆ octahedron]", "F": "1 Yb at 2.14 Å, 1 Rb at 2.69 Å and 4 Fr at 3.42 Å"}, "lowest_mixture_of_other_formulas": [{"formula": "Fr3YbF6", "space_group": "Fm-3m", "share_of_atoms": 0.667, "formation_energy_eV_per_atom": -3.365, "structure_is_by_analogy": true}, {"formula": "Rb3YbF6", "space_group": "P2_1/c", "share_of_atoms": 0.333, "formation_energy_eV_per_atom": -3.44, "structure_is_by_analogy": true}], "energy_above_that_mixture_meV_per_atom": -38}, "notes_on_the_results": {"notes": ["The relaxed crystal is itself among the listed phases, one built by analogy with a form of Cs₂RbYF₆.", "The magnetic order is undecided, since the lowest states are too close to rank with confidence.", "A distortion to a lower symmetry shifts atoms by up to 0.02 Å, which is averaged out in the structure that is given.", "The band gap is indirect, from Γ to L. Both edges of the gap belong to the minority spin. The least direct gap within one spin lies at L."]}, "run_times": {"relaxation_and_ground_state": ["The learned potential PET-MAD, first guess at the structure, which DFT may not use (10 atoms): 10 s on 4 vCPUs (AMD EPYC).", "Our DFT code, r²SCAN single point, 15 runs: from 7 s (10 atoms, 5×5×5 k-mesh, light settings) to 2.0 min (20 atoms, 54 k-points, spin-polarised, light settings) on 4 vCPUs, summing to 9.5 min.", "Our DFT code, r²SCAN single point, 5 runs (20 atoms, spin-polarised): from 14 s (64 k-points, light settings) to 47 s (108 k-points) on 16 vCPUs, summing to 2.5 min.", "Our DFT code, r²SCAN relaxation, 2 runs (spin-polarised): 27 s (20 atoms, 25 k-points, 4 steps) and 35 s (10 atoms, 6×6×6 k-mesh, 6 steps) on 16 vCPUs (AMD EPYC).", "Our DFT code, r²SCAN relaxation (10 atoms, 50 k-points, spin-polarised, 9 steps): 89 s on 4 vCPUs (AMD EPYC).", "Our DFT code, r²SCAN single point with band energies, 2 runs (10 atoms, 6×6×6 k-mesh, spin-polarised): 20 s (bands at 32 k-points) and 25 s (bands at 42 k-points) on 16 vCPUs (AMD EPYC).", "Our DFT code, r²SCAN single point with band energies (10 atoms, 3×3×3 k-mesh, bands at 10 k-points, spin-polarised): 58 s on 4 vCPUs (Intel Xeon).", "Our DFT code, r²SCAN+SOC single point with band energies (10 atoms, 3×3×3 k-mesh, bands at 10 k-points): 5.7 min on 4 vCPUs (AMD EPYC).", "Our DFT code, r²SCAN+SOC single point with band energies (10 atoms, 3×3×3 k-mesh, with a search for the band edges over many further k-points): 4.8 min on 16 vCPUs (Intel Xeon).", "Together these used 3.6 vCPU-hours."]}}